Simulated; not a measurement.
{"formula": "BaGe2O5", "space_group": "Cmce", "property": "electronic permittivity and Born charges", "method": {"name": "HSE06 perturbation theory, with the ions held, on the structure from r²SCAN", "program": "dft", "known_error": "In our tests of HSE06 on 19 crystals without moments, the electronic permittivity was typically 2% from the measured one, and at worst 35% too low."}, "notes": ["The indices and the reflectance, at normal incidence, hold well below the gap and above the vibrations, and the polarisability is by Clausius and Mossotti's relation. A single permittivity is a mean over directions, and the single index and the reflectance follow from the mean electronic permittivity. The principal indices are listed lowest first, and the birefringence is their spread.", "Tensors have x along a and y in the plane of a and b, and a Born tensor is that of the atom at its site's listed position, with a row for each direction of the field. An element's sites are numbered in the structure's order.", "The structure's stability wasn't tested in HSE06.", "The remaining notes are on the crystal's structure and ground state.", "The measured crystal that matches it was made under high pressure, and may be only metastable at normal pressure.", "The gap in r²SCAN is typically 20 to 30% too narrow, by our tests."], "structure": {"cell": {"a": 5.546, "b": 9.874, "c": 14.358}, "sites": [["Ba", "8f", 0, 0.1627, 0.0807], ["Ge", "8f", 0, -0.0043, 0.3591], ["Ge", "8f", 0, 0.1723, 0.8176], ["O", "8e", 0.25, 0.2535, 0.25], ["O", "8f", 0, -0.0057, 0.2386], ["O", "8f", 0, 0.1674, 0.3989], ["O", "16g", 0.2437, 0.0905, 0.9063]], "relaxed_in": "r²SCAN", "starting_structure": "a measured one from the Crystallography Open Database"}, "values": {"electronic_permittivity": 3.6, "refractive_index": 1.9, "principal_refractive_indices": [1.847, 1.918, 1.929], "birefringence": 0.082, "reflectance_below_the_gap": 0.096, "electronic_polarisability_Å3_per_formula_unit": 10.9, "electronic_permittivity_tensor": [[3.72, 0, 0], [0, 3.68, 0], [0, 0, 3.41]], "born_charges_e": [{"site": "Ba", "mean": 2.86, "tensor": [[2.79, 0, 0], [0, 2.85, 0.04], [0, 0.01, 2.94]]}, {"site": "Ge1", "mean": 3.33, "tensor": [[3.56, 0, 0], [0, 3.62, 0.24], [0, -0.01, 2.8]]}, {"site": "Ge2", "mean": 4.02, "tensor": [[4.58, 0, 0], [0, 4.09, 0.14], [0, 0.1, 3.4]]}, {"site": "O1", "mean": -1.99, "tensor": [[-2.48, 0, 0.43], [0, -1.61, 0], [0.36, 0, -1.88]]}, {"site": "O2", "mean": -1.8, "tensor": [[-1.43, 0, 0], [0, -1.84, -0.23], [0, -0.23, -2.11]]}, {"site": "O3", "mean": -2.15, "tensor": [[-1.91, 0, 0], [0, -2.95, 0.12], [0, 0.12, -1.58]]}, {"site": "O4", "mean": -2.14, "tensor": [[-2.55, 0.42, 0.02], [0.38, -2.08, 0.05], [-0.02, 0.02, -1.78]]}]}, "ground_state": {"method": "r²SCAN", "program": "dft", "energy_above_hull_meV_per_atom": 29, "magnetic_order": "none"}, "run_times": {"this_property": ["HSE06 single point (32 atoms, 12 k-points): 60 s on 16 vCPUs (AMD EPYC).", "HSE06 DFPT permittivity and Born charges with their ground state (32 atoms, 12 k-points): 19 min on 16 vCPUs (Intel Xeon).", "Together these used 5.2 vCPU-hours."]}}